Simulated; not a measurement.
{"formula": "KLa(NH2)4", "space_group": "C2/c", "property": "electric field gradients and quadrupole couplings", "method": {"name": "r²SCAN", "program": "dft", "known_error": "In our tests on 74 crystals, 83 quadrupole couplings of various elements lay typically 10% from the measured ones, and within 25% four times in five, though small ones can be far off."}, "notes": ["The gradients are for atoms at rest. Vzz is the tensor's principal value of largest size. A coupling is the size of eQVzz/h, for the isotope's tabulated quadrupole moment Q (Stone, IAEA, INDC(NDS)-0833, 2021). A site's number counts its element's sites in the structure's order.", "Our tests had no ²H, and no ¹⁴N in a molecule. Where water or a CH₃, NH₃ or NH₄ group turns, a measured coupling is an average, and can be far smaller.", "The remaining notes are on the crystal's structure and ground state.", "The gap in r²SCAN is typically 20 to 30% too narrow, by our tests."], "caution": "Some of these results are doubtful; see the notes after them.", "structure": {"cell": {"a": 7.446, "b": 17.065, "c": 6.257, "beta": 121.49}, "sites": [["K", "4e", 0, 0.193, 0.25], ["La", "4e", 0, 0.429, 0.25], ["N", "8f", 0.2219, 0.4509, 0.7213], ["N", "8f", 0.2245, 0.3277, 0.2149], ["H", "8f", 0.1245, 0.1631, 0.7401], ["H", "8f", 0.1322, 0.0241, 0.1953], ["H", "8f", 0.1576, 0.3018, 0.0425], ["H", "8f", 0.2253, 0.4164, 0.857]], "relaxed_in": "r²SCAN", "starting_structure": "a guess, made by putting other elements into another crystal's structure, and relaxing or resizing it with learned potentials"}, "values": {"sites": {"K": {"Vzz_1e21_V_per_m2": 1.58, "asymmetry": 0.45, "isotope": "39K", "quadrupole_coupling_size_MHz": 2.31, "highest_NQR_line_MHz": 1.19}, "La": {"Vzz_1e21_V_per_m2": -4.94, "asymmetry": 0.74, "isotope": "139La", "quadrupole_coupling_size_MHz": 24.6, "highest_NQR_line_MHz": 4.97}, "N1": {"Vzz_1e21_V_per_m2": -6.59, "asymmetry": 0.9, "Vzz_axis": "at 88° to the line to its nearest atom, an H", "isotope": "14N", "quadrupole_coupling_size_MHz": 3.26, "highest_NQR_line_MHz": 3.17}, "N2": {"Vzz_1e21_V_per_m2": -7.14, "asymmetry": 0.84, "Vzz_axis": "at 89° to the line to its nearest atom, an H", "isotope": "14N", "quadrupole_coupling_size_MHz": 3.53, "highest_NQR_line_MHz": 3.39}, "H1": {"Vzz_1e21_V_per_m2": 3.91, "asymmetry": 0.13, "isotope": "2H", "quadrupole_coupling_size_MHz": 0.27, "highest_NQR_line_MHz": 0.211}, "H2": {"Vzz_1e21_V_per_m2": 3.82, "asymmetry": 0.1, "isotope": "2H", "quadrupole_coupling_size_MHz": 0.264, "highest_NQR_line_MHz": 0.204}, "H3": {"Vzz_1e21_V_per_m2": 3.76, "asymmetry": 0.12, "isotope": "2H", "quadrupole_coupling_size_MHz": 0.26, "highest_NQR_line_MHz": 0.203}, "H4": {"Vzz_1e21_V_per_m2": 3.64, "asymmetry": 0.1, "isotope": "2H", "quadrupole_coupling_size_MHz": 0.252, "highest_NQR_line_MHz": 0.195}}}, "ground_state": {"method": "r²SCAN", "program": "dft", "energy_above_hull_meV_per_atom": 0, "magnetic_order": "none"}, "notes_on_the_results": {"notes": ["By Löwdin's projections, N1's p orbital along the axis of Vzz holds 1.72 electrons, and the two across it 1.36 each on average; N2's p orbital along the axis of Vzz holds 1.76 electrons, and the two across it 1.37 each on average. These counts move charge from anions to cations, so they compare only between sites with like neighbours, and to about 0.03 electron. In our tests such counts followed large changes of a gradient, but not always those of about 10%.", "Where the asymmetry is near 1, Vzz's sign and axis say little."]}, "run_times": {"this_property": ["r²SCAN single point with electric field gradients (28 atoms, 120 k-points): 13 s on 16 vCPUs (Intel Xeon).", "r²SCAN single point (28 atoms, 120 k-points): 12 s on 16 vCPUs (Intel Xeon).", "Together these used 6.7 vCPU-minutes."]}}